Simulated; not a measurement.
{"formula": "Cs2Bi2ZnS5", "space_group": "Pnma", "property": "refractive index and optical absorption", "method": {"name": "r²SCAN+rVV10 by independent particles, moved to HSE06's gap, without excitons, local fields, phonons or spin–orbit coupling", "program": "dft", "known_error": "In our tests on 54 crystals with direct gaps over 1.2 eV, it missed the refractive index measured below the gap by 3% on average, while Abbe numbers were about a quarter too high, and absorption near the edge was often only half the measured."}, "notes": ["If p, d or f levels of Bi form a band edge, spin–orbit coupling mixes them, which can brighten a weak or forbidden transition, though not one that parity forbids, and can shrink the spread between polarisations.", "The onsets share the error of HSE06's gap. In our tests on 56 compounds of Tl, Pb or Bi, HSE06 without spin–orbit coupling missed the measured gap by 0.5 eV on average, and was usually too wide.", "The remaining notes are on the crystal's structure and ground state.", "Without spin–orbit coupling, the gap in r²SCAN+rVV10 of a compound of Pb, Bi or Po can be far wider than the real one, as it is in PbTe and Bi₂Te₃.", "With spin–orbit coupling a gap in r²SCAN+rVV10 is usually too narrow, so it needn't be nearer the real one than the gap without."], "caution": "Some of these results are doubtful; see the notes after them.", "values": {"refractive_index_at_long_wavelengths": 2.57, "electronic_permittivity": 6.63, "refractive_index_at_589_nm": 2.83, "refractive_index_at_589_nm_by_polarisation": {"along a": 2.61, "along b": 2.87, "along c": 3.0}, "birefringence_at_long_wavelengths": 0.225, "birefringence_at_589_nm": 0.389, "abbe_number": null, "onset_of_direct_absorption_at_1_per_μm_eV": 2.51, "onset_above_band_gap_eV": 0.11, "onset_of_direct_absorption_at_10_per_μm_eV": 3.17, "direct_absorption_at_589_nm_per_μm": 0, "efficiency_of_an_ideal_solar_cell_0.5_μm_thick_by_direct_absorption_percent": 11.8}, "structure": {"cell": {"a": 15.819, "b": 4.09, "c": 18.151}, "sites": [["Cs", "4c", 0.0059, 0.25, 0.122], ["Cs", "4c", 0.4601, 0.25, 0.8807], ["Bi", "4c", 0.2512, 0.25, 0.5171], ["Bi", "4c", 0.2921, 0.25, 0.1987], ["Zn", "4c", 0.2045, 0.25, 0.8562], ["S", "4c", 0.107, 0.25, 0.7576], ["S", "4c", 0.1401, 0.25, 0.9719], ["S", "4c", 0.2155, 0.25, 0.3451], ["S", "4c", 0.3194, 0.25, 0.6496], ["S", "4c", 0.3672, 0.25, 0.0619]], "relaxed_in": "r²SCAN+rVV10", "starting_structure": "a calculated one from the Materials Project"}, "ground_state": {"method": "r²SCAN+rVV10", "program": "dft", "energy_above_hull_meV_per_atom": 0, "magnetic_order": "none"}, "notes_on_the_results": {"notes": ["Every transition is moved up by 0.41 eV, which makes the least direct gap 2.48 eV, as in HSE06. The band gap in HSE06 is 2.40 eV, and without phonons nothing is absorbed between the two.", "The transition across r²SCAN+rVV10's least direct gap, at Γ, is weak: its Kane energy 2|p|²/m is 0.28 eV, as a mean over polarisations (0.00 along a, 0.00 along b and 0.85 along c). That is summed over the 2 transitions within about 0.03 eV of the lowest. The first transition at that point whose mean Kane energy is 1 eV or more lies 0.65 eV higher.", "Some polarisation reaches 1 per μm at 2.48 eV, and at 3.06 eV all of them do, a spread of 0.58 eV. By axis, it is first reached at 2.82 eV along a, 3.06 eV along b and 2.48 eV along c.", "Up to 9 eV, the mean ε₂, smoothed by 0.1 eV, has a peak of 13 at 4.5 eV.", "The mean index rises by 0.3463 from 656 to 486 nm, for an Abbe number of 5.3, which doesn't count, since the crystal absorbs at or near those wavelengths.", "Sunlight (AM1.5G) offers 7.5 mA/cm² above the band gap of 2.40 eV, of which a film 500 nm thick on a mirror, with no reflection at its front, absorbs 6.1 by direct transitions. With only the radiative loss of a perfect absorber with that gap, a film's efficiency would be 11.8%.", "Spin–orbit coupling, which is left out, narrows the least direct gap by 0.66 eV, and may move the onsets by as much. The absorption at 589 nm could then be much stronger. A solar cell's efficiency could be far from this one.", "The remaining notes are on the crystal's structure and ground state.", "The ground state's band edges weren't searched for again with spin–orbit coupling, so its gap with that may be too wide."]}, "run_times": {"this_property": ["HSE06 single point with band energies (40 atoms, 4 k-points, bands at 9 k-points): 46 s on 32 vCPUs (AMD EPYC).", "r²SCAN+rVV10 single point with independent-particle optics (40 atoms, 20 k-points, 10-point k-mesh for the optics, 385 bands, k·p interpolation between the k-points): 89 s on 16 vCPUs (AMD EPYC).", "r²SCAN+rVV10 single point with independent-particle optics (40 atoms, 20 k-points, 1 k-point for the optics, 74 empty bands): 70 s on 16 vCPUs (AMD EPYC).", "Together these used 67 vCPU-minutes."]}}